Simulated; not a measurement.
{"material": "amorphous SiO₂/largely crystalline HfO₂ with an oxide layer of 75% Y and 25% Li", "family": "dipole layers between amorphous silica and largely crystalline hafnia", "design": {"dopant": "Li", "codopant": "Y", "share": 75}, "added_cations_1e14_per_cm2": {"Li": 1.81, "Y": 5.44}, "method": "Learned potentials made this structure. NEP89 quenched the two films, and PET-MAD relaxed them, and then, with every mass set to 25 u, melted the middle of the stack at 5000 K, held it at 3200 K for 4.5 ps, cooled it to 1400 K in 9 ps and then to 100 K, and relaxed it. r²SCAN at 500 eV (PAW, Γ point, dipole correction) then relaxed it for up to 12 steps, towards 0.12 eV/Å. Atoms tagged 0 stayed where the potentials put them, and those tagged 2 moved as one body. The undoped stacks' and crystalline oxides' values were calculated beforehand in the DFT code, with the same PAW files. A threshold shift is the vacuum step of a blank, which is the same stack with a layer of HfO₂, less this stack's.", "check_against_measurements": "This method missed its check: for six elements, differences between mean shifts were 0.32 V off, where 0.25 was allowed and predicting no change gives 0.44. That supports a large change's direction, and not its size. The other quantities are unchecked. No measured shift was compared for Li. Measured with Y alone, in other stacks: −0.14 V for 0.1 nm of its oxide, and −0.22 V for 0.7 nm (Zheng et al., IEEE Transactions on Electron Devices, 2022).", "limits": "There is no silicon channel, gate metal or fixed charge, and the layer was put at the interface by hand. The potentials have no explicit long-range electrostatics. PET-MAD's energies favour large dipoles more than r²SCAN's do, so it probably exaggerates differences between layers. The slab's free faces can set its gap. The melt's height is fixed by an assumed volume for each oxide, which the added thickness mostly repeats.", "note": "This is one small glass. Its step scatters from glass to glass by 0.6 to 1.2 V, depending on the layer, so only the mean of many is a prediction. A state's shares are as the DFT code divides it among the atoms, and another division would give other shares.", "zero_of_the_shifts": "The blank only adds HfO₂ to HfO₂, which should shift nothing, yet its vacuum step lies 0.26 ± 0.05 V from that of the stack with no layer, for an unknown cause. So the zero of these shifts is unsure by about that much, and those from the blank were mostly more negative than the measured ones.", "threshold_shift_of_all_cells_V": {"mean": -0.529, "standard_error": 0.073, "cells": 128, "mean_from_the_stack_with_no_layer": -0.265}, "r2SCAN": {"vacuum_step_hafnia_less_silica_eV": 1.032, "slab_gap_eV": 3.232, "highest_filled_state_shares": {"O": 0.95, "Si": 0.0, "Hf": 0.04, "Li": 0.0, "Y": 0.0}, "lowest_empty_state_shares": {"O": 0.66, "Si": 0.21, "Hf": 0.0, "Li": 0.06, "Y": 0.07}, "threshold_shift_V": -2.655, "largest_force_left_eV_per_angstrom": 0.079, "dopants": {"Li": {"effective_coordination_number": 2.21, "oxygen_bond_angstrom": 1.933, "share_of_its_oxygens_on_Si": 0.6, "share_of_its_oxygens_on_Hf": 0.4}, "Y": {"effective_coordination_number": 5.12, "oxygen_bond_angstrom": 2.259, "share_of_its_oxygens_on_Si": 0.48, "share_of_its_oxygens_on_Hf": 0.52}}, "Si_O_Si_bridges": 44, "oxygens_on_one_Si": 9, "O_O_bonds": 0}, "structure_from_the_learned_potentials": {"cell_angstrom": [10.5, 10.5, 29.0], "elements": "O Si O Si O O O Si Si Si Si O O O O O O O Si O O O O O O O O Si Si O O O Si Si Si Si O O O O O Si O Si Si O O Si O O O Si Si Si O O Si O O O O O O O O O O Si Si O O Si O O O O Hf O Hf O Hf O O O O O O O Hf O O O O Hf O Hf Hf Hf Hf Hf O O O O O O O O Hf Hf O O O O O O O O Hf Hf O O Hf O Hf O O Hf O Hf O Hf O O Hf O Hf O Hf Hf O Hf O O O O O Li Y Y Li Y O O Y O O Y O Y O O", "tags": "111000110111011110001100110111010010110011110001111000000001000001000001122112111111121221121221221122221211112111222112122222222112112122121122111111111111111111", "positions_angstrom": [[7.78, 5.56, 12.34], [8.606, 4.463, 16.266], [6.211, 2.511, 9.727], [8.991, 2.382, 6.536], [5.299, 9.043, 7.435], [9.316, 6.219, 5.45], [7.773, 3.038, 16.06], [9.23, 2.11, 11.715], [4.609, 7.704, 8.018], [2.057, 4.839, 11.687], [5.285, 2.457, 11.042], [2.005, 0.198, 10.703], [9.418, 9.768, 7.797], [9.068, 3.715, 11.741], [6.992, 5.45, 9.827], [2.803, 6.34, 11.476], [4.305, 5.3, 9.638], [3.86, 3.095, 8.323], [1.38, 1.75, 6.894], [6.755, 5.609, 5.442], [2.698, 3.997, 12.918], [4.479, 7.829, 9.647], [10.026, 8.776, 5.448], [5.055, 3.831, 6.183], [5.743, 3.944, 11.717], [0.255, 1.651, 11.874], [8.08, 2.36, 7.889], [4.171, 6.568, 10.652], [9.492, 5.472, 11.735], [9.69, 7.107, 12.202], [10.437, 7.407, 7.647], [5.577, 1.446, 12.248], [5.292, 5.45, 6.116], [2.692, 6.386, 6.467], [2.813, 1.101, 9.644], [8.342, 5.941, 9.075], [5.453, 6.574, 11.653], [9.552, 5.619, 10.078], [0.071, 2.704, 6.808], [8.96, 0.892, 5.831], [2.07, 4.252, 10.12], [1.239, 0.365, 12.138], [0.546, 5.085, 12.274], [9.641, 8.639, 11.679], [9.948, 10.167, 6.299], [8.339, 5.241, 7.634], [8.464, 3.611, 5.616], [7.444, 1.643, 9.169], [8.123, 9.232, 11.771], [0.271, 9.566, 12.445], [9.673, 4.41, 17.477], [4.161, 2.634, 6.801], [5.199, 0.071, 7.95], [8.218, 5.172, 6.016], [0.951, 0.298, 6.296], [2.693, 2.35, 6.129], [10.4, 7.28, 6.016], [2.547, 5.174, 7.56], [3.906, 0.121, 8.928], [10.17, 8.701, 10.102], [8.208, 7.57, 8.916], [5.4, 6.366, 7.483], [3.919, 6.022, 5.432], [6.625, 0.3, 8.657], [1.715, 1.569, 8.458], [3.716, 2.15, 10.622], [4.995, 1.237, 6.824], [9.597, 8.398, 8.647], [3.162, 4.442, 8.887], [3.12, 7.67, 7.361], [1.366, 6.71, 5.615], [6.5, 5.362, 11.354], [5.536, 3.596, 14.606], [1.828, 9.684, 23.563], [1.829, 6.186, 23.568], [8.255, 0.498, 17.65], [4.295, 4.33, 19.411], [1.827, 2.684, 23.564], [6.736, 9.764, 18.298], [0.113, 2.759, 19.963], [4.084, 0.941, 19.35], [5.422, 6.199, 19.879], [5.535, 4.469, 17.779], [8.126, 2.699, 19.371], [8.478, 9.739, 14.951], [4.233, 4.436, 21.554], [0.286, 1.168, 17.938], [9.483, 4.442, 21.553], [2.979, 7.935, 23.139], [5.408, 9.75, 19.877], [0.13, 9.713, 19.848], [9.487, 7.934, 21.554], [2.894, 9.664, 19.678], [2.976, 0.934, 23.136], [6.754, 0.937, 21.751], [1.343, 6.255, 17.942], [0.393, 9.684, 22.034], [5.644, 6.186, 22.038], [3.925, 7.892, 19.371], [9.163, 7.922, 19.473], [9.48, 0.941, 21.551], [1.508, 4.436, 21.749], [9.52, 9.688, 23.502], [9.518, 2.689, 23.504], [0.185, 6.097, 19.756], [9.521, 6.186, 23.51], [9.271, 4.56, 14.754], [2.793, 0.584, 17.654], [1.383, 9.699, 18.183], [9.291, 4.252, 19.501], [6.758, 4.437, 21.748], [5.385, 8.001, 17.936], [2.495, 7.96, 17.827], [0.544, 9.729, 16.136], [4.23, 0.936, 21.554], [7.08, 6.186, 23.567], [4.27, 9.687, 23.512], [3.006, 2.801, 18.983], [5.675, 2.473, 16.382], [8.225, 0.936, 23.136], [2.976, 5.972, 19.233], [4.27, 6.184, 23.507], [8.23, 7.935, 23.138], [1.513, 7.935, 21.748], [2.976, 4.434, 23.138], [7.077, 2.688, 23.565], [6.76, 7.934, 21.75], [5.64, 2.687, 22.038], [7.079, 9.685, 23.564], [9.296, 1.061, 19.406], [0.749, 2.475, 15.547], [5.641, 9.685, 22.039], [7.896, 8.093, 17.729], [8.089, 6.077, 19.377], [0.39, 2.686, 22.035], [3.629, 2.467, 15.997], [8.228, 4.436, 23.137], [1.504, 0.935, 21.747], [1.948, 2.427, 17.228], [0.392, 6.187, 22.038], [5.284, 2.633, 20.007], [6.564, 6.313, 18.076], [4.235, 7.942, 21.557], [4.267, 2.686, 23.506], [0.621, 6.5, 15.901], [5.514, 0.951, 17.846], [7.659, 5.765, 16.401], [1.84, 10.072, 14.882], [9.596, 0.954, 15.998], [7.444, 3.625, 13.735], [7.119, 8.838, 10.218], [7.116, 10.453, 13.519], [5.862, 1.023, 14.983], [1.913, 4.502, 17.026], [3.906, 2.241, 13.837], [8.078, 9.681, 19.797], [8.531, 1.449, 10.36], [0.991, 4.595, 14.925], [10.476, 7.954, 17.99], [9.543, 8.047, 16.007], [2.268, 0.606, 13.35], [8.393, 1.674, 13.066]]}, "structure_after_r2SCAN": {"cell_angstrom": [10.5, 10.5, 29.0], "elements": "O Si O Si O O O Si Si Si Si O O O O O O O Si O O O O O O O O Si Si O O O Si Si Si Si O O O O O Si O Si Si O O Si O O O Si Si Si O O Si O O O O O O O O O O Si Si O O Si O O O O Hf O Hf O Hf O O O O O O O Hf O O O O Hf O Hf Hf Hf Hf Hf O O O O O O O O Hf Hf O O O O O O O O Hf Hf O O Hf O Hf O O Hf O Hf O Hf O O Hf O Hf O Hf Hf O Hf O O O O O Li Y Y Li Y O O Y O O Y O Y O O", "tags": "111000110111011110001100110111010010110011110001111000000001000001000001122112111111121221121221221122221211112111222112122222222112112122121122111111111111111111", "positions_angstrom": [[7.723, 5.468, 12.284], [8.55, 4.333, 15.887], [6.183, 2.565, 9.585], [8.991, 2.382, 6.536], [5.299, 9.043, 7.435], [9.316, 6.219, 5.45], [7.688, 2.918, 15.774], [9.251, 2.029, 11.673], [4.609, 7.704, 8.018], [1.999, 4.84, 11.607], [5.262, 2.478, 10.903], [1.988, 0.097, 10.644], [9.418, 9.768, 7.797], [9.023, 3.624, 11.644], [6.952, 5.505, 9.786], [2.723, 6.353, 11.402], [4.287, 5.318, 9.617], [3.86, 3.095, 8.323], [1.38, 1.75, 6.894], [6.755, 5.609, 5.442], [2.651, 3.973, 12.791], [4.472, 7.834, 9.64], [10.026, 8.776, 5.448], [5.055, 3.831, 6.183], [5.656, 3.948, 11.591], [0.294, 1.604, 11.77], [8.08, 2.36, 7.889], [4.123, 6.575, 10.641], [9.412, 5.393, 11.733], [9.599, 7.056, 12.198], [10.437, 7.407, 7.647], [5.684, 1.436, 12.02], [5.292, 5.45, 6.116], [2.692, 6.386, 6.467], [2.783, 1.061, 9.643], [8.342, 5.941, 9.075], [5.386, 6.544, 11.653], [9.527, 5.581, 10.07], [0.071, 2.704, 6.808], [8.96, 0.892, 5.831], [2.031, 4.242, 10.053], [1.219, 0.274, 12.087], [0.491, 5.044, 12.186], [9.592, 8.573, 11.618], [9.948, 10.167, 6.299], [8.339, 5.241, 7.634], [8.464, 3.611, 5.616], [7.432, 1.649, 9.158], [8.078, 9.157, 11.536], [0.186, 9.532, 12.381], [9.638, 4.32, 17.075], [4.161, 2.634, 6.801], [5.199, 0.071, 7.95], [8.218, 5.172, 6.016], [0.951, 0.298, 6.296], [2.693, 2.35, 6.129], [10.4, 7.28, 6.016], [2.547, 5.174, 7.56], [3.906, 0.121, 8.928], [10.238, 8.61, 10.076], [8.208, 7.57, 8.916], [5.4, 6.366, 7.483], [3.919, 6.022, 5.432], [6.625, 0.3, 8.657], [1.715, 1.569, 8.458], [3.674, 2.134, 10.588], [4.995, 1.237, 6.824], [9.597, 8.398, 8.647], [3.162, 4.442, 8.887], [3.12, 7.67, 7.361], [1.366, 6.71, 5.615], [6.448, 5.361, 11.305], [5.402, 3.576, 14.418], [1.647, 9.484, 23.091], [1.648, 5.986, 23.096], [8.1, 0.294, 17.183], [4.085, 4.137, 18.989], [1.645, 2.484, 23.092], [6.578, 9.565, 17.839], [-0.074, 2.573, 19.477], [3.914, 0.725, 18.906], [5.244, 6.002, 19.395], [5.376, 4.272, 17.349], [7.946, 2.527, 18.827], [8.332, 9.502, 14.577], [4.052, 4.236, 21.082], [0.123, 0.959, 17.519], [9.302, 4.242, 21.081], [2.798, 7.735, 22.667], [5.216, 9.525, 19.399], [-0.073, 9.498, 19.388], [9.305, 7.734, 21.082], [2.706, 9.493, 19.212], [2.794, 0.734, 22.664], [6.573, 0.737, 21.279], [1.169, 6.046, 17.544], [0.212, 9.484, 21.562], [5.463, 5.986, 21.566], [3.761, 7.709, 18.914], [8.985, 7.741, 19.026], [9.299, 0.741, 21.079], [1.327, 4.236, 21.277], [9.338, 9.488, 23.03], [9.336, 2.488, 23.032], [0.002, 5.911, 19.327], [9.34, 5.986, 23.038], [9.199, 4.36, 14.381], [2.602, 0.34, 17.093], [1.191, 9.47, 17.751], [9.104, 4.069, 19.066], [6.577, 4.237, 21.276], [5.205, 7.806, 17.453], [2.327, 7.753, 17.4], [0.399, 9.529, 15.722], [4.048, 0.736, 21.082], [6.899, 5.986, 23.095], [4.089, 9.487, 23.04], [2.81, 2.546, 18.633], [5.583, 2.439, 16.209], [8.044, 0.736, 22.664], [2.793, 5.782, 18.827], [4.089, 5.983, 23.035], [8.048, 7.735, 22.666], [1.332, 7.735, 21.276], [2.795, 4.234, 22.666], [6.896, 2.488, 23.093], [6.579, 7.734, 21.278], [5.459, 2.487, 21.566], [6.898, 9.484, 23.092], [9.106, 0.878, 18.945], [0.67, 2.246, 15.159], [5.46, 9.485, 21.567], [7.722, 7.898, 17.285], [7.911, 5.885, 18.922], [0.209, 2.486, 21.563], [3.553, 2.333, 15.761], [8.046, 4.236, 22.665], [1.323, 0.735, 21.275], [1.758, 2.224, 16.903], [0.211, 5.987, 21.566], [5.121, 2.446, 19.514], [6.406, 6.15, 17.626], [4.054, 7.741, 21.085], [4.086, 2.485, 23.034], [0.529, 6.302, 15.498], [5.35, 0.748, 17.415], [7.562, 5.602, 15.981], [1.996, 10.202, 15.007], [9.481, 0.736, 15.548], [7.27, 3.37, 13.547], [7.101, 8.906, 9.999], [6.974, 10.328, 13.268], [5.834, 1.049, 14.636], [1.819, 4.294, 16.676], [3.874, 2.159, 13.676], [7.882, 9.497, 19.346], [8.508, 1.394, 10.321], [0.941, 4.395, 14.609], [10.307, 7.743, 17.549], [9.436, 7.829, 15.554], [2.292, 0.482, 13.25], [8.457, 1.494, 12.998]]}, "run_times": ["melt and quench of 2 cells with the learned potential PET-MAD, 64 runs (162 atoms): 1,920 to 5,790 s each on 4 vCPUs (AMD EPYC, Intel Xeon).", "r²SCAN relaxation, 128 runs (162 atoms): 92 to 1,271 s each on 16 vCPUs (AMD EPYC, Intel Xeon).", "HSE06 single point, 4 runs (162 atoms): 438 to 804 s each on 16 vCPUs (AMD EPYC, Intel Xeon)."]}